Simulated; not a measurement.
{"formula": "Sr4Al6O12S", "space_group": "I-43m", "property": "lattice thermal conductivity", "of": {"temperature_K": 600}, "method": {"name": "the phonons' Boltzmann equation with three-phonon, four-phonon and isotope scattering, and wave-like tunnelling between branches, on forces from r²SCAN", "program": "The DFT code, phono3py 4.13 and FourPhonon 1.3, with our own scripts for the force constants", "known_error": "In our tests near 300 K, some in PBEsol, crystals that were too anharmonic for this method or had imaginary modes came out at 0.3 to 4 times the measured value."}, "notes": ["The crystal is taken as perfectly ordered, and any mixing of its elements on one kind of site, as in a solid solution, would usually lower the conductivity, and greatly if their masses differ widely.", "Wavevectors q are in the reciprocal axes of the conventional cell.", "The remaining notes are on the crystal's structure and ground state.", "The gap in r²SCAN is typically 20 to 30% too narrow, by our tests."], "caution": "Some of these results are doubtful; see the notes after them.", "values": {"conductivity_W_per_m_K": null}, "structure": {"cell": {"a": 9.273}, "sites": [["Sr", "8c", 0.1848, 0.1848, 0.1848], ["Al", "12d", 0.25, 0.5, 0], ["O", "24g", 0.1521, 0.1521, 0.4474], ["S", "2a", 0, 0, 0]], "relaxed_in": "r²SCAN", "starting_structure": "a calculated one from the Materials Project"}, "ground_state": {"method": "r²SCAN", "program": "dft", "energy_above_hull_meV_per_atom": 9, "magnetic_order": "none"}, "notes_on_the_results": {"notes": ["The conductivity isn't settled, since at 600 K the calculated widths of its phonons are on average 9.4% of their frequencies, and we trust this perturbation theory only up to 8%. Without four-phonon scattering, whose calculated rates are unsure once they are so high, the mean width would be 5.0%. The fitted force constants give no imaginary phonon.", "The solution itself came to 1.35 W/(m K), as a mean over directions. That and the figures below may be far off, and count as no values. In our tests, crystals that were too anharmonic mostly came out at 0.4 to 0.9 times their measured conductivities, but CuI at 4 times. The force constants were fitted to the forces in 48 randomly displaced supercells, with Born charges found by perturbation theory with r²SCAN.", "The heat capacity is 2.15 MJ/(m³ K). In displacements as large as classical thermal motion's, the cubic forces are 21% of the harmonic ones. The strongest bonds set that figure, which says little of a loosely held atom. Over all the modes, most of which carry little heat, the phonons' widths are on average 9.4% of their frequencies, and would be 5.0% without four-phonon scattering. Four-phonon collisions make 31% of the scattering of those that carry the heat.", "Half of the heat is carried by phonons below 131 cm⁻¹, and nine tenths below 536, in a spectrum that reaches 942 and whose widest gap runs from 724 to 825. Half is carried by free paths of over 0.95 nm, in modes that hold 5.9% of the heat capacity. Half is carried by phonons that are faster than 2.4 km/s, and half by those that live longer than 0.40 ps. These medians follow whichever modes still carry the heat, so more scattering can raise them.", "By frequency, in steps of 100 cm⁻¹ from zero, the shares of the heat are 44, 10, 10, 15, 7 and 10%, with 4% above 600. By branch, counted from the lowest at each wavevector, the first 6 carry 19, 10, 2, 4, 2 and 3%, and the other 63 together 60%.", "These are the 8 modes with the largest shares of the heat on this mesh of 343 wavevectors, each with its number of equivalent wavevectors, its frequency, speed and lifetime, and their joint share: branch 1 at q = (1/7, 1/7, 0), ×12, 21 cm⁻¹, 2.8 km/s, 16 ps, 13.3%; branch 2 at q = (1/7, 1/7, 0), ×12, 26 cm⁻¹, 3.2 km/s, 7.2 ps, 8.2%; branch 1 at q = (2/7, 1/7, 1/7), ×24, 36 cm⁻¹, 2.2 km/s, 2.8 ps, 2.2%; branch 1 at q = (2/7, 2/7, 0), ×12, 39 cm⁻¹, 2.2 km/s, 3.3 ps, 1.2%; branch 6 at q = (2/7, 0, 0), ×6, 63 cm⁻¹, 5.4 km/s, 0.80 ps, 1.1%; branch 35 at q = (3/7, 2/7, 1/7), ×48, 338 cm⁻¹, 3.6 km/s, 0.30 ps, 1.1%; branch 4 at q = (1/7, 1/7, 0), ×12, 48 cm⁻¹, 5.3 km/s, 0.33 ps, 1.0%; branch 25 at q = (2/7, 1/7, 1/7), ×24, 230 cm⁻¹, 3.7 km/s, 0.48 ps, 0.9%. The modes nearest Γ also stand for the longer waves that the mesh misses, so their shares, and those of the lowest frequencies, depend on the mesh. The four-phonon rates are sampled at random, so the lifetime and share of a mode that is scattered mostly that way can be far off.", "It would be 30% higher without four-phonon scattering, the same with one isotope of each element, and the same by relaxation times. Tunnelling between modes gives 56% of it, or 0.76 W/(m K), which is left out of the shares of the heat above. Our own correction for the longest sound waves, which phono3py's mesh samples poorly, gives 4% of the conductivity. In grains of 100 nm, whose walls scatter every phonon, it is 1.30 W/(m K), or 96% as much. Of the heat in those grains, tunnelling aside, half is carried below 193 cm⁻¹ and nine tenths below 538, and the lowest three branches carry 25%. Tunnelling isn't calculated again for the mean values without four-phonon scattering, with one isotope of each element and in grains, but is held at 0.76 W/(m K).", "By the fitted force constants, the lowest optical mode at Γ is 42 cm⁻¹, with 58% of its kinetic energy on Sr and 33% on O; and the lowest mode of the waves that double the cell, at N, is 39 cm⁻¹, with 56% of its kinetic energy on Sr, 23% on O and 12% on S. Under 40 cm⁻¹ the fit can be off by tens of cm⁻¹, and can hide a weak instability.", "At 600 K its phonons are strongly damped. Heat then also shifts their frequencies, which is left out, and can change the value by a third or more.", "A separate calculation of its harmonic spectrum, by frozen waves, found no imaginary mode at its own wavevectors."]}, "run_times": {"this_property": ["Drawing of randomly displaced supercells: 2 s on 4 vCPUs (AMD EPYC).", "r²SCAN single point, 48 runs: from 8 s (69 atoms, 4 k-points) to 46 s (115 atoms, 2×2×2 k-mesh) on 16 vCPUs (AMD EPYC), summing to 11 min.", "r²SCAN single point, 4 runs: from 16 s to 18 s (both of those: 69 atoms, 2 k-points) on 4 vCPUs (AMD EPYC), summing to 69 s.", "r²SCAN DFPT permittivity and Born charges with their ground state (23 atoms, 3×3×3 k-mesh, further k-points of its own for the field's response): 18 s on 16 vCPUs (AMD EPYC).", "phono3py and FourPhonon, phonon Boltzmann transport with three-phonon scattering and randomly sampled four-phonon processes, after a fit of force constants to given forces (23 atoms, 343 three-phonon q-points): 1.8 min on 16 vCPUs (AMD EPYC).", "Together these used 3.5 vCPU-hours."]}}